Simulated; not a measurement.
{"formula": "Mg6CoGa2", "space_group": "Imm2", "property": "magnetic ground state among collinear orders", "method": {"name": "r²SCAN", "program": "dft", "known_error": "On metals of V to Ni other than oxides and halides in our tests, it told rightly whether a magnet has a net moment or is an antiferromagnet in 82 of 96, made strong magnets' net moments 14% too large on average, and gave moments to 13 of 22 that have no magnetic order. Its competing phases and elements may have used any of our builds. Put on one zero, their energies agreed within 0.13 meV per atom in nine of ten, but about one magnetic run in fifty ended in another state."}, "notes": ["The moments are spins alone, and a site's is that within a sphere whose radius is about 0.4 of its atom's shortest bond.", "A label such as Mg5 counts that element's sites, in the structure's order.", "Moments that are too large can reverse the polarisation's sign, as they do in iron.", "r²SCAN puts the magnetic metals Cr, Fe and Co too low in energy beside many of their compounds, so one that has been made can seem unstable, most of all where that element is among its competing phases.", "In our tests r²SCAN made most magnetic metals' net moments too large, a few by over half. A weak moment can be several times too large, and even a large one may not be real."], "caution": "Some of these results are doubtful; see the notes after them.", "values": {"magnetic_order": "ferromagnetic", "kind_of_order_is_decided_in_this_method": false, "net_moment_μB_per_formula_unit": 0.96, "magnetisation_T": 0.067, "site_moments_μB": {"Mg5": -0.04, "Mg2": -0.03, "Co": 1.4}, "spin_polarisation_at_fermi_level_percent": -9, "list_of_orders_from_another_structure_or_filling": [{"order": "spins opposed in half of the Co–Co pairs at 3.11 Å and 2/3 at 7.87 Å", "energy_meV_per_magnetic_atom": -17.6}, {"order": "spins opposed in none of the Co–Co pairs at 3.11 Å and 2/3 at 7.87 Å", "energy_meV_per_magnetic_atom": -1.7}, {"order": "parallel spins", "energy_meV_per_magnetic_atom": 0}, {"order": "spins opposed in all of the Co–Co pairs at 3.11 Å and 2/3 at 7.87 Å", "energy_meV_per_magnetic_atom": 13.5}]}, "structure": {"cell": {"a": 6.278, "b": 13.57, "c": 7.863}, "sites": [["Mg", "2a", 0, 0, 0], ["Mg", "2b", 0, 0.5, 0.4487], ["Mg", "4c", 0.2443, 0, 0.3383], ["Mg", "4d", 0, 0.1487, 0.558], ["Mg", "4d", 0, 0.3778, 0.0822], ["Mg", "8e", 0.2408, 0.1843, 0.8888], ["Co", "4c", 0.1823, 0, 0.7046], ["Ga", "4d", 0, 0.173, 0.2026], ["Ga", "4d", 0, 0.3399, 0.7055]], "relaxed_in": "r²SCAN", "starting_structure": "a calculated one from the Alexandria database"}, "ground_state": {"method": "r²SCAN", "program": "dft", "energy_above_hull_meV_per_atom": 66}, "notes_on_the_results": {"notes": ["By their coarse meshes of k-points, the list's energies can be several meV off.", "The runs in the list of orders had another structure, spin state or filling of the orbitals than the ground state, so their energies don't measure the coupling of its spins.", "The polarisation is averaged over about 0.1 eV, and is negative since it favours the minority spin.", "The crystal's relaxation began in space group P-62m with 9 atoms in the primitive cell, and didn't keep that symmetry.", "The magnetic order is undecided, since an order that lay near or below parallel spins in rougher runs has no final run on this structure. The values are for the lowest that has one.", "This is the lowest state found from seven collinear starts. The list's distances and energies, per Co, are from rougher runs with fewer k-points, on the structure to which parallel spins first relaxed. With the two compared states relaxed and with the full k-points, the best other state lies 41 meV per Co higher. The list leaves out further states, from +20 up.", "Parallel spins gain 290 meV per Co by a distortion that changes the crystal's symmetry, to which an opposed order led.", "Another order, which lay 1.7 meV per Co below parallel spins in the rougher runs, has no final run on this state's structure. So their lead may be smaller."]}}